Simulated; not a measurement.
{"formula": "TiTa3Fe8", "space_group": "R3m", "property": "orbital make-up of the electronic states", "method": {"name": "r²SCAN, with Löwdin's projections of the states", "program": "our DFT code", "known_error": "In our tests on 61 crystals, our DFT code and VASP agreed within 0.05 eV on a centre and 1 point on a share nine times in ten, but another choice of orbitals often changes a share by 10 to 60% of itself, and typically moves a centre by 0.1 eV, or by 0.3 for an early metal's d and 0.7 for a metal's p."}, "notes": ["Our DFT code projects the states on free atoms' orbitals, made orthogonal by Löwdin's method, and our own script averages over energy, so counts and shares are approximate.", "A shell's centre is the mean energy of the middle 80% of its filled states, over all its element's atoms, and its marks are the means around their 10% and 90% points. Its count includes its share of the bonds, so a formally empty shell has one too.", "Energies are from the Fermi level, and states are counted down to −12 eV, or −17 for Ti 3d and Ta 5d. A shell may have gaps between its marks, so its centre is a mean and needn't be a level. Weight in a distant band can pull a mark far out, and the centre too.", "Densities of states are of both spins, and are converged to about 5%, except beside narrow peaks and in dips. Those at the Fermi level are averaged over about 0.1 eV, so beside a steep edge they take in its tail.", "The rest of the states lies in shells that aren't named, such as most elements' outer s, or in no orbital, as between the atoms. Most metals' empty p shells aren't projected on, so their neighbours' counts and shares take in part of that weight.", "These states are calculated without spin–orbit coupling, which would split Ta 5d.", "The remaining notes are on the crystal's structure and ground state.", "r²SCAN puts the magnetic metals Cr, Fe and Co too low in energy beside many of their compounds, so one that has been made can seem unstable, most of all where that element is among its competing phases.", "A non-collinear magnetic order, of which none was calculated, may be lower.", "r²SCAN can give a metal moments that are too large, or that the real one lacks, and can choose the wrong order."], "structure": {"cell": {"a": 4.835, "c": 23.725}, "sites": [["Ti", "3a", 0, 0, 0], ["Ta", "3a", 0, 0, 0.1249], ["Ta", "3a", 0, 0, 0.4999], ["Ta", "3a", 0, 0, 0.6253], ["Fe", "3a", 0, 0, 0.3125], ["Fe", "3a", 0, 0, 0.8126], ["Fe", "9b", 0.1666, 0.8334, 0.3955], ["Fe", "9b", 0.1665, 0.8335, 0.8963]], "relaxed_in": "r²SCAN", "starting_structure": "a calculated one from the Alexandria database"}, "values": {"filled_shells": {"Ti 3d": {"electrons_per_atom": 2.9, "centre_eV": -2.19, "lower_mark_eV": -4.5, "upper_mark_eV": -0.6}, "Ta 5d": {"electrons_per_atom": 4.1, "centre_eV": -2.66, "lower_mark_eV": -4.9, "upper_mark_eV": -0.6}, "Fe 3d": {"electrons_per_atom": 6.7, "centre_eV": -2.77, "lower_mark_eV": -4.7, "upper_mark_eV": -1.1}}, "states_at_the_fermi_level_per_eV_per_atom": 0.88, "mean_states_per_eV_per_atom_in_ranges_from_the_fermi_level": {"−1.5 to 0 eV": 0.83, "−0.3 to 0 eV": 0.72, "0 to 0.3 eV": 0.97, "0 to 1.5 eV": 1.1}, "shares_at_the_fermi_level_percent": {"Fe 3d": 44, "Ta 5d": 39, "Ti 3d": 8, "the rest": 8}, "states_at_the_fermi_level_per_eV_per_atom_of_its_element": {"Ti 3d": 0.88, "Ta 5d": 1.37, "Fe 3d": 0.59}}, "ground_state": {"method": "r²SCAN", "program": "our DFT code", "energy_above_hull_meV_per_atom": 6, "magnetic_order": "ferrimagnetic"}, "notes_on_the_results": {"notes": ["Within 1.5 eV of the Fermi level the density of states, per eV and atom and averaged over about 0.1 eV, is highest (1.87) at the lower end of that range. Within 1.5 eV of the Fermi level it is lowest (0.40) at −0.85 eV."]}, "run_times": {"this_property": ["Our DFT code, r²SCAN single point with density of states (12 atoms, 9×9×9 k-mesh, 16×16×16 k-mesh for the density of states, spin-polarised): 3.1 min on 16 vCPUs (AMD EPYC)."]}}